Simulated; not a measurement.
{"material": "C49-TiSi₂ on Cd₂SeTe(110)", "family": "semiconductors under one contact", "design": {"semiconductor": "Cd2SeTe", "face": "(110)", "contact": "C49-TiSi2"}, "name": "C49-TiSi₂ on Cd₂SeTe(110)", "semiconductor": "Cd2SeTe", "semiconductor_face": "(110)", "contact": "C49-TiSi2", "contact_structure": "C49", "contact_space_group": "Cmcm", "spin": "none, so any magnetic order is left out", "terminating_element": null, "segregated_element": null, "method": "Periodic cells of alternating semiconductor and contact, each with two interfaces and its own orientation of the contact, which takes the strain. The learned potential PET-MAD chose each cell's endings and arrangement. Our DFT code then relaxed all but the semiconductor's middle in r²SCAN (PAW, 480 eV). A barrier joins r²SCAN's Fermi level to the bulk's HSE06 band edges through the electrostatic potential in that middle, with spin–orbit coupling in the valence edge. It and the interface energy are means of the cell's two interfaces. The interface energy is against the bulk semiconductor and the strained contact, whose strain energy is the learned potential's, at the chemical potentials given, which are in the middle of any range that is left free, and against the pure element for any added atoms. That with no reservoir has each cell at the potentials that favour it least, of those that the two crystals allow with the difference between the two mixed elements held as given. A relaxation has settled once its forces are under 0.12 eV/Å and the next step promises under 0.03 eV, or once they are under 0.35 eV/Å and two steps have gained under 0.03 eV.", "check_against_measurements": {"summary": "The calculated electron barriers were compared with 84 published values, for cleanly laid metals and a few silicides on 16 semiconductors, and their difference between two semiconductors under one contact was 0.42 eV off (root mean square), or 0.38 eV without two partly finished cases. Diamond, SiC, GaN and ZnO were then set aside, as their barriers had been 0.6 to 1.2 eV off in separate checks of changing the contact, and on the other eleven it was 0.30 eV off, against 0.58 eV for predicting none, with barriers that were 0.16 eV too low on average, and nearly 0.4 eV on ZnS, ZnTe and CdTe. The difference between two contacts on one III–V crystal was worse than predicting none, and so was that between two nitrides or other such compounds on Si or Ge. On Ge, counting a later comparison, six of the seven contacts that were calculated under 0.35 eV measure 0.49 to 0.60. The ordered alloys, InAs, GaSb, AlSb, AlP, BP, BAs, BeTe, CdSe, the polar faces of CdS, compound contacts on any of these but Si and Ge, hole barriers, interface energies and the effect of changing the face are unchecked.", "properties": {"electron barrier": {"bar": "missed, with an error in a change of 0.42 eV, against a bar of 0.40 and 1.50 for predicting no change, once two partly finished cases are counted", "least_change_taken_as_resolved": "0.45 eV"}}, "failed": {"a barrier's change between two contacts on one III–V crystal": "an error in a change of 0.22 eV, against a bar of 0.40 and 0.17 for predicting no change", "a barrier's change between two nitrides or other such compounds on Si or Ge": "an error in a change of 0.36 eV, against a bar of 0.40 and 0.26 for predicting no change"}}, "notes": ["every interface is clean and at 0 K; the search lets the outer 3 to 4 Å of each crystal mix, which for a reactive metal can take up most or all of the contact, as that may be only 11 Å thick", "the search is short and can miss the lowest arrangement, and the barriers have no image lowering or band bending", "the k-mesh is shifted to leave out the zone's centre, so states at a band's very edge aren't sampled; a negative barrier means that the Fermi level lies in the band, and its size is rough", "VASP supplied the band edges' small steps from the k-mesh to the true extrema, and the spin–orbit shift", "the two mixed elements' chemical potentials differ as the energies of formation of CdSe and CdTe do, or as nearly as the contact allows", "Cd₂SeTe is an ordered crystal, which stands for the alloy with equal parts", "a parent compound's calculated gap is 0.2 to 0.4 eV too narrow, so this crystal's is probably narrower than the real alloy's"], "caution": "Some of these results are doubtful; see the notes after them.", "electron_barrier_eV": -0.05, "hole_barrier_eV": 1.15, "hse06_band_gap_eV": 1.1, "interface_energy_J_per_m2": 0.82, "interface_energy_with_no_reservoir_J_per_m2": 1.55, "values_are": "means over the cells", "cells_without_a_result": 0, "barrier_standard_error_eV": 0.08, "barrier_standard_error_is": "from the 0.14 eV by which such a contact's cells usually scatter", "chemical_potentials_against_the_elements_eV": {"Cd": -0.55, "Se": -0.95, "Te": -0.55, "Ti": -0.83, "Si": -0.41}, "cells": [{"contact_face": "(010)", "contact_strains_percent": [2.9, -2.2], "area_angstrom2": 113.9, "formula": "Cd40Se24Si90Te21Ti55", "electron_barrier_eV": -0.16, "hole_barrier_eV": 1.25, "interface_energy_J_per_m2": 0.81, "rough_electron_barriers_at_the_semiconductors_upper_and_lower_faces_from_the_field_in_its_middle_eV": [-0.02, -0.3], "k_mesh": [4, 4, 1], "largest_force_eV_per_angstrom": 0.065, "relaxation_settled": true, "thickest_mixed_layer_angstrom": 0.0, "contact_atoms": 145, "contact_atoms_over_3.6_angstrom_from_the_semiconductors": 111, "structure_from_the_learned_potential": {"lattice_angstrom": [[9.002, 6.324, 0.0], [-9.002, 6.324, 0.0], [1.183, 1.896, 42.342]], "species": ["Ti", "Ti", "Ti", "Ti", "Ti", "Ti", "Ti", "Ti", "Ti", "Si", "Si", "Si", "Si", "Si", "Si", "Si", "Si", "Si", "Si", "Si", "Si", "Si", "Si", "Si", "Si", "Si", "Si", "Ti", "Ti", "Ti", "Ti", "Ti", "Ti", "Ti", "Ti", "Ti", "Ti", "Se", "Se", "Cd", "Cd", "Cd", "Cd", "Se", "Te", "Se", "Te", "Cd", "Te", "Te", "Cd", "Te", "Cd", "Cd", "Se", "Cd", "Se", "Cd", "Se", "Cd", "Se", "Cd", "Cd", "Te", "Cd", "Te", "Cd", "Te", "Cd", "Te", "Se", "Cd", "Se", "Cd", "Se", "Cd", "Se", "Cd", "Cd", "Te", "Cd", "Te", "Cd", "Te", "Cd", "Te", "Se", "Cd", "Se", "Cd", "Se", "Cd", "Se", "Cd", "Cd", "Te", "Cd", "Te", "Cd", "Te", "Cd", "Te", "Se", "Cd", "Se", "Cd", "Se", "Cd", "Se", "Cd", "Cd", "Cd", "Cd", "Cd", "Te", "Te", "Te", "Te", "Se", "Se", "Se", "Se", "Ti", "Ti", "Ti", "Ti", "Ti", "Ti", "Ti", "Ti", "Ti", "Si", "Si", "Si", "Si", "Si", "Si", "Si", "Si", "Si", "Si", "Si", "Si", "Si", "Si", "Si", "Si", "Si", "Si", "Ti", "Ti", "Ti", "Ti", "Ti", "Ti", "Ti", "Ti", "Ti", "Si", "Si", "Si", "Si", "Si", "Si", "Si", "Si", "Si", "Si", "Si", "Si", "Si", "Si", "Si", "Si", "Si", "Si", "Ti", "Ti", "Ti", "Ti", "Ti", "Ti", "Ti", "Ti", "Ti", "Si", "Si", "Si", "Si", "Si", "Si", "Si", "Si", "Si", "Si", "Si", "Si", "Si", "Si", "Si", "Si", "Si", "Si", "Ti", "Ti", "Ti", "Ti", "Ti", "Ti", "Ti", "Ti", "Ti", "Si", "Si", "Si", "Si", "Si", "Si", "Si", "Si", "Si", "Si", "Si", "Si", "Si", "Si", "Si", "Si", "Si", "Si"], "cartesian_positions_angstrom": [[3.095, 2.912, -16.679], [1.109, 5.716, -16.667], [-1.915, 3.614, -16.651], [-3.895, 6.408, -16.65], [6.105, 5.017, -16.644], [0.091, 0.775, -16.646], [2.075, 10.611, -16.641], [4.089, 7.82, -16.633], [-0.911, 8.552, -16.627], [-6.401, 6.728, -16.028], [0.574, 3.257, -16.011], [-1.346, 6.092, -15.985], [-3.422, 8.894, -15.983], [6.604, 7.459, -15.954], [-4.451, 3.949, -15.932], [3.604, 5.368, -15.929], [1.555, 8.16, -15.9], [-0.406, 10.985, -15.869], [-2.834, 4.978, -14.531], [-4.96, 7.845, -14.484], [2.052, 4.282, -14.424], [-1.989, 9.941, -14.353], [-0.91, 2.193, -14.363], [3.036, 9.228, -14.338], [5.132, 6.407, -14.343], [-7.81, 5.66, -14.338], [0.067, 7.1, -14.216], [1.563, 1.802, -14.083], [-2.482, 7.433, -13.94], [-3.437, 2.57, -13.926], [2.6, 6.721, -13.903], [-0.401, 4.646, -13.867], [4.519, 3.965, -13.866], [-5.258, 5.357, -13.771], [0.509, 9.582, -13.777], [7.667, 6.066, -13.796], [-2.718, 5.099, -12.057], [-4.199, 7.028, -11.887], [-4.541, 3.528, -11.746], [-1.796, 1.865, -11.673], [-1.409, 8.785, -11.624], [2.122, 3.041, -11.644], [1.911, 8.394, -11.577], [-0.329, 11.307, -11.632], [3.743, 5.402, -11.563], [-0.46, 4.58, -11.169], [2.135, 1.638, -9.136], [0.048, 12.37, -9.085], [-2.101, 8.082, -8.969], [6.795, 7.745, -8.955], [-0.065, 6.136, -8.872], [2.14, 7.88, -8.86], [4.446, 6.262, -8.854], [-4.459, 6.617, -8.841], [-4.47, 4.813, -6.85], [2.298, 9.674, -6.675], [0.052, 11.091, -6.756], [-2.207, 9.689, -6.653], [-0.029, 4.664, -6.702], [-2.284, 3.244, -6.768], [4.464, 4.686, -6.727], [2.217, 3.2, -6.771], [-4.501, 6.213, -4.5], [2.25, 7.905, -4.5], [0.0, 12.537, -4.5], [-2.25, 7.905, -4.5], [0.0, 6.213, -4.5], [6.751, 7.905, -4.5], [4.501, 6.213, -4.5], [-6.751, 7.905, -4.5], [-4.501, 4.744, -2.25], [2.25, 9.598, -2.25], [0.0, 11.068, -2.25], [-2.25, 9.598, -2.25], [0.0, 4.744, -2.25], [-2.25, 3.273, -2.25], [4.501, 4.744, -2.25], [2.25, 3.273, -2.25], [-4.501, 6.213, 0.0], [2.25, 7.905, 0.0], [0.0, 12.537, 0.0], [-2.25, 7.905, 0.0], [0.0, 6.213, 0.0], [6.751, 7.905, 0.0], [4.501, 6.213, 0.0], [-6.751, 7.905, 0.0], [-4.501, 4.744, 2.25], [2.25, 9.598, 2.25], [0.0, 11.068, 2.25], [-2.25, 9.598, 2.25], [0.0, 4.744, 2.25], [-2.25, 3.273, 2.25], [4.501, 4.744, 2.25], [2.25, 3.273, 2.25], [-4.501, 6.213, 4.5], [2.25, 7.905, 4.5], [0.0, 12.537, 4.5], [-2.25, 7.905, 4.5], [0.0, 6.213, 4.5], [6.751, 7.905, 4.5], [4.501, 6.213, 4.5], [-6.751, 7.905, 4.5], [-4.55, 4.676, 6.65], [2.234, 9.461, 6.952], [0.021, 10.996, 6.658], [-2.177, 9.473, 6.874], [-0.041, 4.632, 6.602], [-2.304, 3.2, 6.857], [4.528, 4.544, 6.565], [2.208, 3.215, 6.793], [-4.497, 6.523, 8.552], [0.052, 0.159, 8.61], [4.574, 6.139, 8.601], [0.131, 6.205, 8.704], [-2.124, 7.814, 9.221], [-2.283, 1.528, 9.251], [2.384, 7.685, 9.311], [2.3, 1.826, 9.304], [1.202, 10.979, 10.162], [-4.562, 4.462, 10.246], [-0.196, 4.076, 10.272], [5.936, 4.577, 10.465], [-5.844, 6.042, 11.987], [1.29, 2.732, 12.007], [-2.671, 8.429, 12.028], [7.156, 6.836, 12.07], [2.266, 7.603, 12.206], [-0.735, 5.456, 12.221], [-3.719, 3.434, 12.237], [4.289, 4.784, 12.276], [0.309, 10.45, 12.284], [-5.212, 8.579, 12.546], [-0.219, 7.963, 12.597], [1.797, 5.165, 12.646], [-3.252, 5.951, 12.647], [0.675, 0.31, 12.647], [4.724, 7.282, 12.685], [-1.22, 2.95, 12.727], [2.769, 9.997, 12.841], [-2.171, 10.769, 12.895], [-6.725, 7.608, 14.175], [0.294, 4.071, 14.216], [-4.719, 4.839, 14.243], [-1.745, 6.949, 14.24], [-3.738, 9.67, 14.249], [-2.72, 1.948, 14.283], [3.253, 6.21, 14.298], [1.256, 8.972, 14.334], [-0.707, 11.871, 14.362], [2.777, 3.721, 14.92], [-4.241, 7.262, 14.926], [-2.223, 4.45, 14.921], [-7.215, 5.166, 14.946], [0.754, 6.54, 14.944], [-0.209, 1.642, 14.95], [5.773, 5.84, 14.958], [3.784, 8.662, 14.966], [-1.228, 9.37, 14.972], [-2.724, 8.312, 16.905], [-5.727, 6.203, 16.902], [0.279, 10.427, 16.907], [4.272, 4.79, 16.899], [1.285, 2.693, 16.9], [7.274, 6.905, 16.91], [2.27, 7.604, 16.9], [-0.73, 5.497, 16.888], [-3.718, 3.397, 16.894], [-0.225, 7.96, 16.953], [-3.226, 5.858, 16.933], [2.779, 10.071, 16.954], [-2.227, 10.772, 16.971], [-5.223, 8.66, 16.938], [-8.221, 6.564, 16.952], [4.775, 7.256, 16.958], [1.774, 5.146, 16.938], [-1.221, 3.044, 16.942], [-1.727, 6.902, 18.912], [-4.718, 4.801, 18.914], [1.278, 9.013, 18.914], [-3.73, 9.712, 18.919], [-6.719, 7.611, 18.918], [-0.718, 11.829, 18.918], [3.273, 6.196, 18.912], [0.277, 4.095, 18.913], [-2.72, 1.991, 18.914], [-1.226, 9.365, 19.55], [-4.224, 7.256, 19.556], [-7.221, 5.15, 19.553], [5.776, 5.852, 19.554], [2.774, 3.743, 19.557], [-0.222, 1.639, 19.552], [3.777, 8.662, 19.549], [0.774, 6.555, 19.551], [-2.223, 4.447, 19.553], [-2.724, 8.312, 21.095], [-5.725, 6.203, 21.097], [0.277, 10.422, 21.089], [4.278, 4.799, 21.096], [1.274, 2.69, 21.096], [7.278, 6.91, 21.093], [2.277, 7.61, 21.093], [-0.726, 5.505, 21.094], [-3.726, 3.395, 21.091], [-2.219, 10.774, 21.722], [-5.226, 8.659, 21.727], [-8.226, 6.555, 21.72], [4.781, 7.264, 21.719], [1.772, 5.149, 21.722], [-1.226, 3.044, 21.725], [2.775, 10.069, 21.723], [-0.222, 7.966, 21.724], [-3.227, 5.85, 21.724], [-3.72, 9.715, 23.679], [-6.723, 7.601, 23.694], [-0.724, 11.832, 23.697], [3.277, 6.208, 23.677], [0.276, 4.1, 23.69], [-2.722, 1.99, 23.7], [1.278, 9.022, 23.696], [-1.723, 6.906, 23.683], [-4.73, 4.796, 23.701], [-1.218, 9.373, 23.742], [-4.221, 7.255, 23.742], [-7.233, 5.15, 23.741], [5.778, 5.858, 23.736], [2.776, 3.742, 23.736], [-0.219, 1.642, 23.741], [3.782, 8.667, 23.743], [0.779, 6.562, 23.736], [-2.229, 4.448, 23.746]]}, "structure_relaxed_in_r2scan": {"lattice_angstrom": [[9.002, 6.324, 0.0], [-9.002, 6.324, 0.0], [1.177, 1.896, 42.303]], "species": ["Ti", "Ti", "Ti", "Ti", "Ti", "Ti", "Ti", "Ti", "Ti", "Si", "Si", "Si", "Si", "Si", "Si", "Si", "Si", "Si", "Si", "Si", "Si", "Si", "Si", "Si", "Si", "Si", "Si", "Ti", "Ti", "Ti", "Ti", "Ti", "Ti", "Ti", "Ti", "Ti", "Ti", "Se", "Se", "Cd", "Cd", "Cd", "Cd", "Se", "Te", "Se", "Te", "Cd", "Te", "Te", "Cd", "Te", "Cd", "Cd", "Se", "Cd", "Se", "Cd", "Se", "Cd", "Se", "Cd", "Cd", "Te", "Cd", "Te", "Cd", "Te", "Cd", "Te", "Se", "Cd", "Se", "Cd", "Se", "Cd", "Se", "Cd", "Cd", "Te", "Cd", "Te", "Cd", "Te", "Cd", "Te", "Se", "Cd", "Se", "Cd", "Se", "Cd", "Se", "Cd", "Cd", "Te", "Cd", "Te", "Cd", "Te", "Cd", "Te", "Se", "Cd", "Se", "Cd", "Se", "Cd", "Se", "Cd", "Cd", "Cd", "Cd", "Cd", "Te", "Te", "Te", "Te", "Se", "Se", "Se", "Se", "Ti", "Ti", "Ti", "Ti", "Ti", "Ti", "Ti", "Ti", "Ti", "Si", "Si", "Si", "Si", "Si", "Si", "Si", "Si", "Si", "Si", "Si", "Si", "Si", "Si", "Si", "Si", "Si", "Si", "Ti", "Ti", "Ti", "Ti", "Ti", "Ti", "Ti", "Ti", "Ti", "Si", "Si", "Si", "Si", "Si", "Si", "Si", "Si", "Si", "Si", "Si", "Si", "Si", "Si", "Si", "Si", "Si", "Si", "Ti", "Ti", "Ti", "Ti", "Ti", "Ti", "Ti", "Ti", "Ti", "Si", "Si", "Si", "Si", "Si", "Si", "Si", "Si", "Si", "Si", "Si", "Si", "Si", "Si", "Si", "Si", "Si", "Si", "Ti", "Ti", "Ti", "Ti", "Ti", "Ti", "Ti", "Ti", "Ti", "Si", "Si", "Si", "Si", "Si", "Si", "Si", "Si", "Si", "Si", "Si", "Si", "Si", "Si", "Si", "Si", "Si", "Si"], "cartesian_positions_angstrom": [[3.095, 2.913, -16.656], [1.109, 5.716, -16.656], [-1.915, 3.607, -16.656], [-3.894, 6.399, -16.642], [6.107, 5.01, -16.637], [0.1, 0.786, -16.653], [2.086, 10.609, -16.642], [4.104, 7.819, -16.64], [-0.905, 8.546, -16.62], [-6.398, 6.727, -16.018], [0.569, 3.27, -15.997], [-1.349, 6.085, -15.972], [-3.408, 8.88, -15.981], [6.622, 7.473, -15.95], [-4.441, 3.939, -15.935], [3.601, 5.362, -15.952], [1.577, 8.153, -15.898], [-0.401, 10.988, -15.878], [-2.827, 4.964, -14.539], [-4.954, 7.834, -14.464], [2.058, 4.298, -14.407], [-1.981, 9.936, -14.365], [-0.907, 2.194, -14.36], [3.049, 9.212, -14.335], [5.139, 6.416, -14.399], [-7.816, 5.662, -14.342], [0.096, 7.105, -14.24], [1.566, 1.788, -14.082], [-2.458, 7.405, -13.945], [-3.438, 2.572, -13.906], [2.636, 6.729, -13.897], [-0.408, 4.652, -13.884], [4.522, 3.932, -13.846], [-5.273, 5.355, -13.792], [0.531, 9.585, -13.78], [7.66, 6.074, -13.792], [-2.697, 5.071, -12.046], [-4.171, 7.019, -11.889], [-4.617, 3.596, -11.738], [-1.807, 1.834, -11.682], [-1.34, 8.746, -11.624], [2.105, 3.138, -11.667], [1.906, 8.381, -11.573], [-0.399, 11.341, -11.6], [3.794, 5.426, -11.545], [-0.478, 4.557, -11.092], [2.129, 1.619, -9.17], [0.007, 12.379, -9.095], [-2.117, 8.084, -8.955], [6.756, 7.755, -8.932], [-0.092, 6.115, -8.881], [2.122, 7.861, -8.834], [4.424, 6.247, -8.834], [-4.457, 6.583, -8.893], [-4.474, 4.818, -6.837], [2.29, 9.678, -6.692], [0.047, 11.1, -6.741], [-2.211, 9.694, -6.666], [-0.022, 4.658, -6.675], [-2.283, 3.256, -6.778], [4.452, 4.669, -6.698], [2.209, 3.173, -6.816], [-4.501, 6.213, -4.5], [2.25, 7.905, -4.5], [0.0, 12.537, -4.5], [-2.25, 7.905, -4.5], [0.0, 6.213, -4.5], [6.751, 7.905, -4.5], [4.501, 6.213, -4.5], [-6.751, 7.905, -4.5], [-4.501, 4.744, -2.25], [2.25, 9.598, -2.25], [0.0, 11.068, -2.25], [-2.25, 9.598, -2.25], [0.0, 4.744, -2.25], [-2.25, 3.273, -2.25], [4.501, 4.744, -2.25], [2.25, 3.273, -2.25], [-4.501, 6.213, 0.0], [2.25, 7.905, 0.0], [0.0, 12.537, 0.0], [-2.25, 7.905, 0.0], [0.0, 6.213, 0.0], [6.751, 7.905, 0.0], [4.501, 6.213, 0.0], [-6.751, 7.905, 0.0], [-4.501, 4.744, 2.25], [2.25, 9.598, 2.25], [0.0, 11.068, 2.25], [-2.25, 9.598, 2.25], [0.0, 4.744, 2.25], [-2.25, 3.273, 2.25], [4.501, 4.744, 2.25], [2.25, 3.273, 2.25], [-4.501, 6.213, 4.5], [2.25, 7.905, 4.5], [0.0, 12.537, 4.5], [-2.25, 7.905, 4.5], [0.0, 6.213, 4.5], [6.751, 7.905, 4.5], [4.501, 6.213, 4.5], [-6.751, 7.905, 4.5], [-4.553, 4.682, 6.637], [2.234, 9.471, 6.977], [0.028, 11.006, 6.655], [-2.176, 9.498, 6.888], [-0.043, 4.634, 6.587], [-2.306, 3.216, 6.87], [4.528, 4.547, 6.557], [2.21, 3.227, 6.814], [-4.466, 6.531, 8.558], [0.064, 0.161, 8.634], [4.567, 6.131, 8.626], [0.149, 6.222, 8.698], [-2.11, 7.845, 9.213], [-2.276, 1.541, 9.227], [2.394, 7.702, 9.275], [2.319, 1.826, 9.306], [1.237, 11.006, 10.193], [-4.499, 4.498, 10.247], [-0.178, 4.101, 10.249], [5.991, 4.673, 10.501], [-5.848, 6.053, 11.989], [1.299, 2.73, 12.022], [-2.67, 8.396, 12.066], [7.144, 6.846, 12.089], [2.266, 7.609, 12.232], [-0.756, 5.442, 12.192], [-3.711, 3.424, 12.24], [4.268, 4.78, 12.283], [0.306, 10.418, 12.296], [-5.21, 8.586, 12.586], [-0.224, 7.937, 12.639], [1.775, 5.168, 12.686], [-3.261, 5.93, 12.654], [0.663, 0.313, 12.668], [4.727, 7.278, 12.758], [-1.224, 2.956, 12.727], [2.779, 10.0, 12.841], [-2.172, 10.747, 12.905], [-6.73, 7.606, 14.176], [0.293, 4.062, 14.224], [-4.715, 4.835, 14.251], [-1.737, 6.936, 14.247], [-3.744, 9.66, 14.254], [-2.728, 1.958, 14.312], [3.239, 6.205, 14.303], [1.26, 8.952, 14.329], [-0.707, 11.863, 14.356], [2.781, 3.732, 14.93], [-4.238, 7.256, 14.943], [-2.222, 4.446, 14.947], [-7.225, 5.154, 14.942], [0.743, 6.517, 14.969], [-0.22, 1.63, 14.952], [5.764, 5.831, 14.954], [3.785, 8.664, 14.973], [-1.216, 9.364, 14.978], [-2.726, 8.308, 16.911], [-5.731, 6.199, 16.898], [0.275, 10.417, 16.914], [4.269, 4.788, 16.904], [1.285, 2.684, 16.899], [7.268, 6.9, 16.913], [2.269, 7.599, 16.909], [-0.733, 5.492, 16.903], [-3.721, 3.392, 16.903], [-0.226, 7.95, 16.955], [-3.224, 5.849, 16.942], [2.774, 10.067, 16.953], [-2.229, 10.766, 16.965], [-5.226, 8.654, 16.942], [-8.222, 6.554, 16.951], [4.774, 7.251, 16.955], [1.772, 5.139, 16.949], [-1.224, 3.041, 16.953], [-1.73, 6.904, 18.918], [-4.727, 4.797, 18.915], [1.28, 9.014, 18.917], [-3.724, 9.716, 18.916], [-6.728, 7.604, 18.916], [-0.728, 11.821, 18.92], [3.276, 6.197, 18.915], [0.278, 4.087, 18.916], [-2.723, 1.985, 18.917], [-1.224, 9.363, 19.54], [-4.228, 7.256, 19.536], [-7.226, 5.148, 19.541], [5.777, 5.849, 19.544], [2.776, 3.74, 19.536], [-0.224, 1.631, 19.54], [3.777, 8.66, 19.539], [0.775, 6.552, 19.537], [-2.226, 4.444, 19.537], [-2.726, 8.309, 21.082], [-5.726, 6.201, 21.085], [0.275, 10.419, 21.085], [4.276, 4.794, 21.083], [1.277, 2.687, 21.082], [7.278, 6.902, 21.089], [2.277, 7.607, 21.085], [-0.726, 5.5, 21.082], [-3.726, 3.39, 21.083], [-2.225, 10.765, 21.706], [-5.224, 8.659, 21.7], [-8.226, 6.553, 21.698], [4.778, 7.256, 21.7], [1.774, 5.146, 21.697], [-1.224, 3.037, 21.697], [2.775, 10.068, 21.699], [-0.221, 7.964, 21.7], [-3.227, 5.85, 21.698], [-3.726, 9.711, 23.667], [-6.726, 7.598, 23.672], [-0.721, 11.83, 23.674], [3.277, 6.203, 23.657], [0.274, 4.095, 23.659], [-2.724, 1.986, 23.668], [1.277, 9.016, 23.674], [-1.724, 6.904, 23.66], [-4.732, 4.792, 23.669], [-1.222, 9.367, 23.717], [-4.221, 7.25, 23.711], [-7.233, 5.146, 23.717], [5.775, 5.848, 23.713], [2.774, 3.739, 23.705], [-0.217, 1.638, 23.719], [3.778, 8.663, 23.716], [0.778, 6.558, 23.705], [-2.232, 4.44, 23.712]]}}, {"contact_face": "(010)", "contact_strains_percent": [3.3, -2.6], "area_angstrom2": 113.9, "formula": "Cd47Se25Si72Te26Ti45", "electron_barrier_eV": -0.02, "hole_barrier_eV": 1.12, "interface_energy_J_per_m2": 0.8, "rough_electron_barriers_at_the_semiconductors_upper_and_lower_faces_from_the_field_in_its_middle_eV": [-0.09, 0.05], "k_mesh": [4, 2, 1], "largest_force_eV_per_angstrom": 0.086, "relaxation_settled": true, "thickest_mixed_layer_angstrom": 0.0, "contact_atoms": 117, "contact_atoms_over_3.6_angstrom_from_the_semiconductors": 76, "structure_from_the_learned_potential": {"lattice_angstrom": [[4.501, 6.324, 0.0], [-13.502, 6.324, 0.0], [3.873, 0.118, 42.195]], "species": ["Si", "Si", "Si", "Si", "Si", "Si", "Si", "Si", "Si", "Si", "Si", "Si", "Si", "Si", "Si", "Si", "Si", "Si", "Ti", "Ti", "Ti", "Ti", "Ti", "Ti", "Ti", "Ti", "Ti", "Se", "Se", "Se", "Se", "Se", "Te", "Cd", "Cd", "Cd", "Te", "Cd", "Te", "Cd", "Te", "Cd", "Cd", "Se", "Cd", "Se", "Cd", "Se", "Cd", "Se", "Cd", "Cd", "Te", "Cd", "Te", "Cd", "Te", "Cd", "Te", "Se", "Cd", "Se", "Cd", "Se", "Cd", "Se", "Cd", "Cd", "Te", "Cd", "Te", "Cd", "Te", "Cd", "Te", "Se", "Cd", "Se", "Cd", "Se", "Cd", "Se", "Cd", "Cd", "Te", "Cd", "Te", "Cd", "Te", "Cd", "Te", "Se", "Cd", "Se", "Cd", "Se", "Cd", "Se", "Cd", "Cd", "Cd", "Cd", "Cd", "Te", "Te", "Te", "Te", "Se", "Cd", "Se", "Cd", "Se", "Cd", "Se", "Cd", "Cd", "Te", "Cd", "Cd", "Te", "Cd", "Te", "Te", "Te", "Te", "Ti", "Ti", "Ti", "Ti", "Ti", "Ti", "Ti", "Ti", "Ti", "Si", "Si", "Si", "Si", "Si", "Si", "Si", "Si", "Si", "Si", "Si", "Si", "Si", "Si", "Si", "Si", "Si", "Si", "Ti", "Ti", "Ti", "Ti", "Ti", "Ti", "Ti", "Ti", "Ti", "Si", "Si", "Si", "Si", "Si", "Si", "Si", "Si", "Si", "Si", "Si", "Si", "Si", "Si", "Si", "Si", "Si", "Si", "Ti", "Ti", "Ti", "Ti", "Ti", "Ti", "Ti", "Ti", "Ti", "Si", "Si", "Si", "Si", "Si", "Si", "Si", "Si", "Si", "Si", "Si", "Si", "Si", "Si", "Si", "Si", "Si", "Si", "Ti", "Ti", "Ti", "Ti", "Ti", "Ti", "Ti", "Ti", "Ti"], "cartesian_positions_angstrom": [[-8.559, 11.167, -14.433], [-4.088, 4.868, -14.426], [-7.576, 5.578, -14.437], [-5.068, 10.489, -14.42], [-9.066, 7.663, -14.412], [-11.066, 6.268, -14.404], [-5.573, 6.967, -14.411], [-7.062, 9.075, -14.407], [-6.082, 3.457, -14.389], [-2.081, 6.263, -14.364], [-10.57, 9.742, -14.358], [-0.568, 4.104, -14.326], [-2.586, 2.723, -14.324], [-3.571, 8.376, -14.346], [-1.092, 0.631, -14.316], [0.919, 2.032, -14.297], [1.428, 5.522, -14.284], [-0.082, 7.654, -14.286], [-4.345, 3.268, -12.454], [3.35, 5.108, -12.451], [-7.846, 3.946, -12.454], [-3.9, 6.544, -12.439], [-6.806, 10.859, -12.443], [-7.344, 7.305, -12.435], [-0.407, 5.785, -12.389], [-10.732, 7.949, -12.349], [-0.888, 2.366, -12.312], [-12.819, 6.518, -11.392], [-8.737, 9.452, -11.384], [-2.421, 4.59, -11.368], [-9.256, 5.916, -11.303], [-5.861, 5.181, -11.285], [-5.28, 8.748, -11.123], [-1.67, 8.102, -10.977], [1.419, 7.134, -10.904], [1.236, 3.865, -10.803], [-1.366, 2.162, -9.197], [-0.477, 5.752, -9.131], [-10.824, 8.236, -8.97], [-12.992, 6.507, -8.536], [-2.709, 7.497, -8.488], [-8.335, 6.841, -8.498], [-5.513, 6.814, -8.452], [-9.114, 4.783, -6.832], [-6.683, 9.26, -7.012], [-4.656, 4.733, -6.76], [-6.885, 3.339, -6.682], [-8.806, 11.0, -6.722], [2.302, 3.417, -6.637], [0.008, 4.75, -6.695], [-2.35, 3.35, -6.722], [-9.002, 6.213, -4.5], [-6.751, 7.905, -4.5], [-4.501, 6.213, -4.5], [-2.25, 7.905, -4.5], [-9.002, 12.537, -4.5], [-11.252, 7.905, -4.5], [0.0, 6.213, -4.5], [-2.25, 1.58, -4.5], [-9.002, 4.744, -2.25], [-6.751, 9.598, -2.25], [-4.501, 4.744, -2.25], [-6.751, 3.273, -2.25], [-9.002, 11.068, -2.25], [2.25, 3.273, -2.25], [0.0, 4.744, -2.25], [-2.25, 3.273, -2.25], [-9.002, 6.213, 0.0], [-6.751, 7.905, 0.0], [-4.501, 6.213, 0.0], [-2.25, 7.905, 0.0], [-9.002, 12.537, 0.0], [-11.252, 7.905, 0.0], [0.0, 6.213, 0.0], [-2.25, 1.58, 0.0], [-9.002, 4.744, 2.25], [-6.751, 9.598, 2.25], [-4.501, 4.744, 2.25], [-6.751, 3.273, 2.25], [-9.002, 11.068, 2.25], [2.25, 3.273, 2.25], [0.0, 4.744, 2.25], [-2.25, 3.273, 2.25], [-9.002, 6.213, 4.5], [-6.751, 7.905, 4.5], [-4.501, 6.213, 4.5], [-2.25, 7.905, 4.5], [-9.002, 12.537, 4.5], [-11.252, 7.905, 4.5], [0.0, 6.213, 4.5], [-2.25, 1.58, 4.5], [-9.001, 4.663, 6.66], [-6.776, 9.56, 6.768], [-4.514, 4.741, 6.768], [-6.733, 3.212, 6.788], [-8.984, 11.088, 6.77], [2.275, 3.263, 6.749], [-0.008, 4.702, 6.714], [-2.273, 3.258, 6.746], [-9.002, 6.219, 8.778], [-0.055, 6.214, 8.892], [-13.417, 6.318, 8.949], [-4.512, 6.23, 8.984], [-2.275, 1.52, 8.981], [-6.778, 7.891, 9.059], [-11.17, 7.982, 9.064], [-2.261, 7.914, 9.114], [-8.95, 4.579, 10.884], [-2.332, 3.347, 11.042], [-0.02, 4.668, 11.077], [-6.848, 9.692, 11.171], [-4.531, 4.794, 11.267], [2.363, 3.476, 11.259], [-8.936, 11.299, 11.284], [-6.667, 3.205, 11.456], [-9.406, 6.151, 12.908], [-11.135, 8.199, 13.624], [-0.406, 5.227, 13.672], [-4.073, 5.683, 13.838], [-2.02, 7.733, 13.833], [-8.376, 12.104, 13.876], [2.184, 6.319, 14.025], [-2.386, 3.206, 14.071], [-6.309, 9.833, 14.075], [-6.92, 6.198, 14.132], [0.082, 6.758, 16.209], [-6.924, 8.115, 16.285], [-0.556, 3.234, 16.299], [-11.033, 5.278, 16.305], [-3.365, 7.47, 16.339], [-10.552, 8.786, 16.339], [-3.853, 3.921, 16.363], [3.46, 5.968, 16.367], [-7.406, 4.669, 16.407], [-12.569, 7.411, 16.669], [-8.548, 10.198, 16.712], [-9.019, 6.73, 16.726], [1.472, 4.569, 16.746], [-1.382, 8.887, 16.789], [-1.906, 5.364, 16.813], [-5.349, 6.027, 16.807], [-4.9, 9.529, 16.81], [-2.459, 1.788, 16.922], [-8.243, 11.975, 18.368], [1.248, 2.823, 18.385], [-8.742, 8.472, 18.387], [-1.67, 7.11, 18.409], [1.774, 6.32, 18.418], [-9.217, 4.985, 18.401], [-2.193, 3.586, 18.432], [-5.168, 7.786, 18.433], [-5.66, 4.287, 18.451], [-6.714, 9.874, 19.049], [-7.202, 6.398, 19.054], [-10.729, 7.05, 19.058], [-10.231, 10.558, 19.066], [-3.667, 5.689, 19.079], [-3.181, 9.207, 19.074], [-0.211, 4.968, 19.09], [-0.73, 1.438, 19.087], [-4.182, 2.153, 19.096], [-10.966, 5.309, 21.026], [-6.957, 8.135, 21.026], [-7.45, 4.635, 21.024], [3.537, 6.002, 21.039], [-10.468, 8.816, 21.029], [0.054, 6.724, 21.053], [-0.456, 3.199, 21.049], [-3.441, 7.444, 21.03], [-3.94, 3.925, 21.043], [-8.964, 6.725, 21.041], [-4.954, 9.547, 21.044], [-5.444, 6.037, 21.052], [-12.471, 7.414, 21.054], [-8.467, 10.23, 21.044], [-2.452, 1.801, 21.075], [1.538, 4.604, 21.065], [-1.439, 8.846, 21.06], [-1.943, 5.326, 21.07], [-9.216, 4.975, 23.024], [-5.207, 7.791, 23.019], [-5.702, 4.278, 23.022], [-8.214, 11.982, 23.038], [-8.719, 8.48, 23.029], [1.803, 6.361, 23.046], [1.295, 2.843, 23.041], [-1.697, 7.084, 23.033], [-2.196, 3.557, 23.041], [-10.717, 7.068, 23.657], [-6.716, 9.889, 23.644], [-7.213, 6.384, 23.625], [-0.702, 1.437, 23.669], [-10.209, 10.577, 23.668], [-4.199, 2.156, 23.638], [-0.198, 4.957, 23.649], [-3.203, 9.193, 23.614], [-3.702, 5.674, 23.622], [-10.964, 5.311, 25.247], [-6.963, 8.13, 25.223], [-7.458, 4.622, 25.199], [3.551, 6.006, 25.269], [-10.464, 8.817, 25.255], [0.056, 6.723, 25.224], [-0.45, 3.2, 25.246], [-3.45, 7.436, 25.196], [-3.952, 3.917, 25.215], [-12.458, 7.408, 25.865], [-8.455, 10.213, 25.855], [-8.96, 6.735, 25.828], [-2.453, 1.803, 25.836], [1.553, 4.598, 25.829], [-1.449, 8.84, 25.806], [-1.957, 5.331, 25.787], [-4.948, 9.527, 25.8], [-5.456, 6.036, 25.787]]}, "structure_relaxed_in_r2scan": {"lattice_angstrom": [[4.501, 6.324, 0.0], [-13.502, 6.324, 0.0], [3.874, 0.113, 42.2]], "species": ["Si", "Si", "Si", "Si", "Si", "Si", "Si", "Si", "Si", "Si", "Si", "Si", "Si", "Si", "Si", "Si", "Si", "Si", "Ti", "Ti", "Ti", "Ti", "Ti", "Ti", "Ti", "Ti", "Ti", "Se", "Se", "Se", "Se", "Se", "Te", "Cd", "Cd", "Cd", "Te", "Cd", "Te", "Cd", "Te", "Cd", "Cd", "Se", "Cd", "Se", "Cd", "Se", "Cd", "Se", "Cd", "Cd", "Te", "Cd", "Te", "Cd", "Te", "Cd", "Te", "Se", "Cd", "Se", "Cd", "Se", "Cd", "Se", "Cd", "Cd", "Te", "Cd", "Te", "Cd", "Te", "Cd", "Te", "Se", "Cd", "Se", "Cd", "Se", "Cd", "Se", "Cd", "Cd", "Te", "Cd", "Te", "Cd", "Te", "Cd", "Te", "Se", "Cd", "Se", "Cd", "Se", "Cd", "Se", "Cd", "Cd", "Cd", "Cd", "Cd", "Te", "Te", "Te", "Te", "Se", "Cd", "Se", "Cd", "Se", "Cd", "Se", "Cd", "Cd", "Te", "Cd", "Cd", "Te", "Cd", "Te", "Te", "Te", "Te", "Ti", "Ti", "Ti", "Ti", "Ti", "Ti", "Ti", "Ti", "Ti", "Si", "Si", "Si", "Si", "Si", "Si", "Si", "Si", "Si", "Si", "Si", "Si", "Si", "Si", "Si", "Si", "Si", "Si", "Ti", "Ti", "Ti", "Ti", "Ti", "Ti", "Ti", "Ti", "Ti", "Si", "Si", "Si", "Si", "Si", "Si", "Si", "Si", "Si", "Si", "Si", "Si", "Si", "Si", "Si", "Si", "Si", "Si", "Ti", "Ti", "Ti", "Ti", "Ti", "Ti", "Ti", "Ti", "Ti", "Si", "Si", "Si", "Si", "Si", "Si", "Si", "Si", "Si", "Si", "Si", "Si", "Si", "Si", "Si", "Si", "Si", "Si", "Ti", "Ti", "Ti", "Ti", "Ti", "Ti", "Ti", "Ti", "Ti"], "cartesian_positions_angstrom": [[-8.564, 11.17, -14.45], [-4.096, 4.879, -14.44], [-7.581, 5.578, -14.446], [-5.08, 10.492, -14.42], [-9.073, 7.666, -14.424], [-11.07, 6.268, -14.419], [-5.584, 6.972, -14.411], [-7.069, 9.075, -14.424], [-6.089, 3.464, -14.392], [-2.084, 6.285, -14.382], [-10.578, 9.741, -14.385], [-0.562, 4.111, -14.355], [-2.581, 2.729, -14.34], [-3.578, 8.384, -14.365], [-1.091, 0.629, -14.354], [0.923, 2.033, -14.312], [1.43, 5.53, -14.289], [-0.083, 7.67, -14.305], [-4.346, 3.29, -12.484], [3.352, 5.116, -12.49], [-7.85, 3.937, -12.479], [-3.892, 6.549, -12.467], [-6.833, 10.858, -12.469], [-7.367, 7.316, -12.464], [-0.402, 5.82, -12.432], [-10.74, 7.936, -12.402], [-0.874, 2.342, -12.377], [-12.831, 6.547, -11.407], [-8.78, 9.461, -11.414], [-2.397, 4.61, -11.402], [-9.259, 5.919, -11.312], [-5.871, 5.145, -11.252], [-5.292, 8.74, -11.16], [-1.688, 8.093, -10.978], [1.429, 7.166, -10.95], [1.211, 3.84, -10.841], [-1.393, 2.153, -9.132], [-0.364, 5.787, -9.126], [-10.806, 8.194, -8.913], [-13.004, 6.521, -8.5], [-2.694, 7.453, -8.454], [-8.339, 6.826, -8.541], [-5.506, 6.861, -8.453], [-9.091, 4.778, -6.821], [-6.656, 9.29, -6.989], [-4.664, 4.737, -6.734], [-6.875, 3.325, -6.715], [-8.796, 10.994, -6.7], [2.297, 3.427, -6.647], [0.011, 4.753, -6.663], [-2.365, 3.365, -6.734], [-9.002, 6.213, -4.5], [-6.751, 7.905, -4.5], [-4.501, 6.213, -4.5], [-2.25, 7.905, -4.5], [-9.002, 12.537, -4.5], [-11.252, 7.905, -4.5], [0.0, 6.213, -4.5], [-2.25, 1.58, -4.5], [-9.002, 4.744, -2.25], [-6.751, 9.598, -2.25], [-4.501, 4.744, -2.25], [-6.751, 3.273, -2.25], [-9.002, 11.068, -2.25], [2.25, 3.273, -2.25], [0.0, 4.744, -2.25], [-2.25, 3.273, -2.25], [-9.002, 6.213, 0.0], [-6.751, 7.905, 0.0], [-4.501, 6.213, 0.0], [-2.25, 7.905, 0.0], [-9.002, 12.537, 0.0], [-11.252, 7.905, 0.0], [0.0, 6.213, 0.0], [-2.25, 1.58, 0.0], [-9.002, 4.744, 2.25], [-6.751, 9.598, 2.25], [-4.501, 4.744, 2.25], [-6.751, 3.273, 2.25], [-9.002, 11.068, 2.25], [2.25, 3.273, 2.25], [0.0, 4.744, 2.25], [-2.25, 3.273, 2.25], [-9.002, 6.213, 4.5], [-6.751, 7.905, 4.5], [-4.501, 6.213, 4.5], [-2.25, 7.905, 4.5], [-9.002, 12.537, 4.5], [-11.252, 7.905, 4.5], [0.0, 6.213, 4.5], [-2.25, 1.58, 4.5], [-8.998, 4.667, 6.648], [-6.777, 9.573, 6.778], [-4.515, 4.733, 6.744], [-6.733, 3.212, 6.806], [-8.989, 11.09, 6.756], [2.268, 3.273, 6.762], [-0.012, 4.704, 6.707], [-2.272, 3.252, 6.769], [-9.008, 6.231, 8.768], [-0.055, 6.178, 8.926], [-13.426, 6.299, 8.959], [-4.52, 6.208, 8.974], [-2.283, 1.514, 8.998], [-6.776, 7.897, 9.054], [-11.184, 7.983, 9.062], [-2.265, 7.891, 9.1], [-8.965, 4.57, 10.84], [-2.349, 3.374, 11.061], [-0.037, 4.663, 11.111], [-6.863, 9.702, 11.191], [-4.578, 4.776, 11.216], [2.347, 3.471, 11.285], [-8.953, 11.291, 11.269], [-6.706, 3.192, 11.453], [-9.412, 6.122, 12.888], [-11.088, 8.193, 13.636], [-0.458, 5.223, 13.761], [-4.099, 5.666, 13.839], [-2.122, 7.729, 13.796], [-8.362, 12.086, 13.921], [2.202, 6.27, 14.043], [-2.505, 3.189, 14.078], [-6.237, 9.839, 14.068], [-6.925, 6.21, 14.148], [0.091, 6.745, 16.258], [-6.919, 8.131, 16.297], [-0.525, 3.252, 16.31], [-11.018, 5.305, 16.293], [-3.409, 7.481, 16.387], [-10.517, 8.81, 16.359], [-3.898, 3.931, 16.391], [3.494, 5.984, 16.386], [-7.408, 4.644, 16.388], [-12.541, 7.423, 16.718], [-8.524, 10.216, 16.723], [-9.01, 6.74, 16.764], [1.503, 4.583, 16.745], [-1.392, 8.886, 16.785], [-1.923, 5.366, 16.806], [-5.354, 6.025, 16.816], [-4.909, 9.537, 16.812], [-2.442, 1.795, 16.909], [-8.218, 11.984, 18.36], [1.265, 2.835, 18.381], [-8.722, 8.486, 18.378], [-1.664, 7.107, 18.393], [1.782, 6.327, 18.412], [-9.217, 4.986, 18.393], [-2.19, 3.582, 18.43], [-5.184, 7.792, 18.432], [-5.671, 4.282, 18.448], [-6.707, 9.883, 19.055], [-7.217, 6.4, 19.049], [-10.706, 7.058, 19.069], [-10.215, 10.57, 19.064], [-3.674, 5.69, 19.069], [-3.192, 9.205, 19.07], [-0.216, 4.969, 19.078], [-0.712, 1.442, 19.079], [-4.185, 2.159, 19.092], [-10.959, 5.319, 21.03], [-6.962, 8.137, 21.024], [-7.457, 4.632, 21.029], [3.546, 6.007, 21.042], [-10.461, 8.827, 21.037], [0.05, 6.725, 21.045], [-0.453, 3.203, 21.044], [-3.445, 7.439, 21.035], [-3.943, 3.922, 21.046], [-8.959, 6.729, 21.045], [-4.957, 9.545, 21.041], [-5.45, 6.031, 21.039], [-12.461, 7.422, 21.051], [-8.46, 10.236, 21.042], [-2.451, 1.803, 21.062], [1.544, 4.606, 21.055], [-1.441, 8.838, 21.055], [-1.944, 5.321, 21.062], [-9.209, 4.971, 23.035], [-5.208, 7.785, 23.026], [-5.705, 4.274, 23.03], [-8.21, 11.993, 23.044], [-8.711, 8.485, 23.039], [1.802, 6.367, 23.046], [1.298, 2.852, 23.047], [-1.698, 7.079, 23.043], [-2.198, 3.56, 23.046], [-10.711, 7.076, 23.645], [-6.712, 9.893, 23.628], [-7.211, 6.382, 23.614], [-0.7, 1.447, 23.655], [-10.204, 10.585, 23.655], [-4.199, 2.156, 23.623], [-0.196, 4.961, 23.64], [-3.206, 9.189, 23.611], [-3.702, 5.673, 23.614], [-10.966, 5.317, 25.234], [-6.962, 8.132, 25.211], [-7.459, 4.621, 25.2], [3.551, 6.018, 25.251], [-10.46, 8.827, 25.247], [0.054, 6.729, 25.222], [-0.449, 3.206, 25.241], [-3.452, 7.433, 25.2], [-3.952, 3.916, 25.209], [-12.457, 7.419, 25.836], [-8.461, 10.228, 25.827], [-8.957, 6.733, 25.794], [-2.452, 1.803, 25.811], [1.553, 4.612, 25.806], [-1.454, 8.84, 25.785], [-1.956, 5.325, 25.765], [-4.956, 9.533, 25.774], [-5.458, 6.029, 25.763]]}}, {"contact_face": "(010)", "contact_strains_percent": [3.2, -2.5], "area_angstrom2": 113.9, "formula": "Cd47Se27Si90Te25Ti54", "electron_barrier_eV": 0.03, "hole_barrier_eV": 1.07, "interface_energy_J_per_m2": 0.86, "rough_electron_barriers_at_the_semiconductors_upper_and_lower_faces_from_the_field_in_its_middle_eV": [-0.05, 0.11], "k_mesh": [4, 2, 1], "largest_force_eV_per_angstrom": 0.044, "relaxation_settled": true, "thickest_mixed_layer_angstrom": 0.0, "contact_atoms": 144, "contact_atoms_over_3.6_angstrom_from_the_semiconductors": 109, "structure_from_the_learned_potential": {"lattice_angstrom": [[4.501, 6.324, 0.0], [-13.502, 6.324, 0.0], [-6.656, -1.08, 46.013]], "species": ["Ti", "Ti", "Ti", "Ti", "Ti", "Ti", "Ti", "Ti", "Ti", "Si", "Si", "Si", "Si", "Si", "Si", "Si", "Si", "Si", "Si", "Si", "Si", "Si", "Si", "Si", "Si", "Si", "Ti", "Ti", "Si", "Ti", "Ti", "Ti", "Ti", "Ti", "Ti", "Ti", "Se", "Se", "Se", "Cd", "Te", "Se", "Cd", "Se", "Cd", "Te", "Te", "Te", "Cd", "Cd", "Te", "Cd", "Cd", "Se", "Cd", "Se", "Cd", "Se", "Cd", "Se", "Cd", "Cd", "Te", "Cd", "Te", "Cd", "Te", "Cd", "Te", "Se", "Cd", "Se", "Cd", "Se", "Cd", "Se", "Cd", "Cd", "Te", "Cd", "Te", "Cd", "Te", "Cd", "Te", "Se", "Cd", "Se", "Cd", "Se", "Cd", "Se", "Cd", "Cd", "Te", "Cd", "Te", "Cd", "Te", "Cd", "Te", "Se", "Cd", "Se", "Cd", "Se", "Cd", "Se", "Cd", "Cd", "Cd", "Te", "Cd", "Cd", "Te", "Te", "Te", "Cd", "Se", "Cd", "Se", "Se", "Se", "Cd", "Cd", "Cd", "Te", "Te", "Te", "Cd", "Cd", "Cd", "Se", "Te", "Se", "Ti", "Ti", "Ti", "Ti", "Ti", "Ti", "Ti", "Ti", "Ti", "Si", "Si", "Si", "Si", "Si", "Si", "Si", "Si", "Si", "Si", "Si", "Si", "Si", "Si", "Si", "Si", "Si", "Si", "Ti", "Ti", "Ti", "Ti", "Ti", "Ti", "Ti", "Ti", "Ti", "Si", "Si", "Si", "Si", "Si", "Si", "Si", "Si", "Si", "Si", "Si", "Si", "Si", "Si", "Si", "Si", "Si", "Si", "Ti", "Ti", "Ti", "Ti", "Ti", "Ti", "Ti", "Ti", "Ti", "Si", "Si", "Si", "Si", "Si", "Si", "Si", "Si", "Si", "Si", "Si", "Si", "Si", "Si", "Si", "Si", "Si", "Si", "Ti", "Ti", "Ti", "Ti", "Ti", "Ti", "Ti", "Ti", "Ti", "Si", "Si", "Si", "Si", "Si", "Si", "Si", "Si", "Si", "Si", "Si", "Si", "Si", "Si", "Si", "Si", "Si", "Si"], "cartesian_positions_angstrom": [[-9.058, 4.374, -16.526], [-8.067, 11.444, -16.489], [-8.552, 7.885, -16.489], [-5.075, 7.173, -16.481], [1.982, 5.795, -16.462], [-5.547, 3.641, -16.47], [-1.548, 6.489, -16.456], [-2.036, 3.007, -16.425], [1.43, 2.291, -16.428], [-7.034, 5.735, -15.913], [-10.044, 10.047, -15.889], [-3.127, 8.598, -15.862], [-6.537, 9.313, -15.862], [-10.596, 6.48, -15.855], [-0.03, 4.415, -15.763], [-3.596, 5.093, -15.722], [0.595, 7.848, -15.701], [-0.592, 0.912, -15.608], [-1.316, 8.218, -14.523], [-8.796, 6.057, -14.411], [-8.282, 9.769, -14.312], [1.787, 4.093, -14.232], [-1.803, 4.727, -14.206], [-4.845, 8.844, -14.177], [-5.415, 5.487, -14.123], [-12.25, 6.873, -14.06], [-10.202, 8.238, -13.903], [-6.941, 7.569, -13.82], [-2.262, 1.319, -13.724], [-6.222, 11.038, -13.744], [-7.37, 3.94, -13.7], [-3.277, 6.79, -13.66], [0.197, 6.136, -13.631], [-0.206, 2.752, -13.633], [-3.928, 3.402, -13.634], [3.772, 5.466, -13.598], [-1.467, 8.335, -12.221], [-8.682, 7.594, -12.009], [-3.864, 5.219, -11.588], [2.225, 3.127, -11.476], [-9.063, 4.406, -11.395], [0.119, 4.844, -11.352], [-2.046, 3.211, -11.331], [-9.141, 11.269, -11.167], [-7.069, 9.509, -11.096], [-2.249, 8.053, -9.109], [-11.236, 7.956, -9.067], [-2.337, 1.646, -9.046], [-9.015, 6.193, -8.995], [-4.353, 6.263, -8.954], [-6.714, 7.821, -8.878], [-0.133, 6.285, -8.892], [-0.04, 0.067, -8.875], [-9.003, 4.736, -6.745], [-6.741, 9.618, -6.709], [-4.507, 4.741, -6.767], [-6.755, 3.232, -6.768], [-8.998, 11.086, -6.76], [2.277, 3.256, -6.76], [0.01, 4.72, -6.753], [-2.265, 3.281, -6.739], [-9.002, 6.213, -4.5], [-6.751, 7.905, -4.5], [-4.501, 6.213, -4.5], [-2.25, 7.905, -4.5], [-9.002, 12.537, -4.5], [-11.252, 7.905, -4.5], [0.0, 6.213, -4.5], [-2.25, 1.58, -4.5], [-9.002, 4.744, -2.25], [-6.751, 9.598, -2.25], [-4.501, 4.744, -2.25], [-6.751, 3.273, -2.25], [-9.002, 11.068, -2.25], [2.25, 3.273, -2.25], [0.0, 4.744, -2.25], [-2.25, 3.273, -2.25], [-9.002, 6.213, 0.0], [-6.751, 7.905, 0.0], [-4.501, 6.213, 0.0], [-2.25, 7.905, 0.0], [-9.002, 12.537, 0.0], [-11.252, 7.905, 0.0], [0.0, 6.213, 0.0], [-2.25, 1.58, 0.0], [-9.002, 4.744, 2.25], [-6.751, 9.598, 2.25], [-4.501, 4.744, 2.25], [-6.751, 3.273, 2.25], [-9.002, 11.068, 2.25], [2.25, 3.273, 2.25], [0.0, 4.744, 2.25], [-2.25, 3.273, 2.25], [-9.002, 6.213, 4.5], [-6.751, 7.905, 4.5], [-4.501, 6.213, 4.5], [-2.25, 7.905, 4.5], [-9.002, 12.537, 4.5], [-11.252, 7.905, 4.5], [0.0, 6.213, 4.5], [-2.25, 1.58, 4.5], [-8.978, 4.732, 6.74], [-6.758, 9.642, 6.699], [-4.449, 4.68, 6.692], [-6.727, 3.235, 6.775], [-9.026, 11.068, 6.751], [2.221, 3.272, 6.744], [-0.021, 4.758, 6.772], [-2.203, 3.193, 6.794], [-4.405, 6.283, 8.785], [-8.988, 6.274, 8.917], [-6.693, 7.88, 8.888], [-0.06, 6.251, 9.0], [-8.977, 12.508, 9.011], [-11.263, 7.893, 8.999], [-2.247, 1.522, 9.09], [-2.237, 8.025, 9.143], [-6.518, 9.602, 11.029], [-4.52, 4.89, 11.063], [-2.324, 3.379, 11.158], [-8.875, 10.858, 11.147], [0.002, 4.665, 11.175], [-8.984, 4.948, 11.255], [2.292, 3.215, 11.269], [-6.752, 3.462, 11.427], [-4.422, 6.137, 13.413], [-2.126, 7.783, 13.608], [-11.856, 7.982, 13.67], [-6.3, 8.462, 13.679], [-0.422, 5.309, 13.731], [-9.704, 5.806, 13.726], [-8.365, 11.14, 13.74], [2.417, 5.316, 14.053], [-2.86, 3.109, 14.072], [-6.68, 4.812, 14.209], [-4.192, 8.198, 15.873], [2.277, 3.342, 15.906], [-11.624, 6.167, 16.011], [-4.746, 4.607, 16.036], [-7.614, 8.97, 16.038], [2.697, 6.838, 16.055], [-0.756, 7.489, 16.074], [-8.108, 5.398, 16.152], [-1.301, 3.955, 16.206], [-9.622, 7.575, 16.428], [-5.642, 10.373, 16.451], [0.71, 5.39, 16.505], [-2.761, 6.079, 16.521], [-9.165, 11.064, 16.516], [0.252, 1.907, 16.543], [-6.171, 6.861, 16.634], [-6.702, 3.206, 16.676], [-3.282, 2.543, 16.784], [-11.431, 7.888, 18.056], [2.526, 5.069, 18.074], [-7.42, 10.691, 18.106], [-0.988, 5.753, 18.165], [-3.98, 9.964, 18.177], [-7.966, 7.225, 18.171], [-4.448, 6.45, 18.192], [-1.456, 2.219, 18.233], [-4.998, 2.915, 18.328], [-9.945, 5.778, 18.79], [-6.462, 5.053, 18.811], [0.06, 0.132, 18.795], [-9.462, 9.318, 18.791], [0.549, 3.647, 18.817], [-5.938, 8.566, 18.823], [-2.988, 4.348, 18.851], [-2.487, 7.847, 18.852], [1.024, 7.142, 18.868], [2.8, 6.807, 20.783], [-1.21, 3.999, 20.791], [-4.723, 4.709, 20.8], [-8.212, 5.419, 20.772], [-11.698, 6.122, 20.76], [-0.717, 7.517, 20.812], [-4.215, 8.22, 20.804], [-7.708, 8.94, 20.768], [2.296, 3.311, 20.769], [-9.203, 11.041, 20.796], [0.299, 1.892, 20.796], [-3.21, 2.588, 20.849], [-6.72, 3.302, 20.832], [-5.704, 10.337, 20.8], [0.791, 5.401, 20.822], [-2.713, 6.105, 20.836], [-6.213, 6.82, 20.815], [-9.706, 7.538, 20.783], [2.548, 5.052, 22.787], [-1.452, 2.24, 22.788], [-4.971, 2.953, 22.798], [-3.965, 9.985, 22.789], [-7.454, 10.683, 22.774], [-0.963, 5.754, 22.799], [-4.468, 6.465, 22.797], [-7.962, 7.172, 22.773], [-11.453, 7.868, 22.775], [0.046, 0.137, 23.389], [0.542, 3.65, 23.396], [-2.967, 4.354, 23.406], [-6.465, 5.063, 23.41], [-9.958, 5.764, 23.392], [1.038, 7.165, 23.395], [-2.467, 7.872, 23.407], [-5.961, 8.574, 23.398], [-9.457, 9.275, 23.389], [2.791, 6.814, 24.964], [-1.212, 4.009, 24.974], [-4.711, 4.714, 24.988], [-8.211, 5.413, 24.981], [-11.709, 6.109, 24.966], [-0.712, 7.527, 24.976], [-4.212, 8.23, 24.983], [-7.708, 8.92, 24.971], [2.293, 3.3, 24.967], [0.29, 1.894, 25.57], [0.784, 5.42, 25.575], [-2.713, 6.13, 25.584], [-6.202, 6.818, 25.588], [-9.706, 7.508, 25.574], [-3.213, 2.604, 25.585], [-6.71, 3.309, 25.596], [-5.706, 10.325, 25.584], [-9.202, 11.024, 25.57], [-1.459, 2.26, 27.54], [-0.963, 5.786, 27.56], [-4.448, 6.482, 27.579], [-7.953, 7.16, 27.542], [-11.468, 7.864, 27.532], [-4.954, 2.967, 27.562], [-3.956, 9.989, 27.573], [-7.457, 10.668, 27.55], [2.535, 5.058, 27.517], [0.036, 0.133, 27.563], [0.535, 3.661, 27.56], [-2.955, 4.374, 27.57], [-6.446, 5.068, 27.597], [-9.961, 5.76, 27.585], [1.04, 7.177, 27.583], [-2.451, 7.886, 27.606], [-5.948, 8.57, 27.598], [-9.454, 9.262, 27.561]]}, "structure_relaxed_in_r2scan": {"lattice_angstrom": [[4.501, 6.324, 0.0], [-13.502, 6.324, 0.0], [-6.594, -1.095, 45.986]], "species": ["Ti", "Ti", "Ti", "Ti", "Ti", "Ti", "Ti", "Ti", "Ti", "Si", "Si", "Si", "Si", "Si", "Si", "Si", "Si", "Si", "Si", "Si", "Si", "Si", "Si", "Si", "Si", "Si", "Ti", "Ti", "Si", "Ti", "Ti", "Ti", "Ti", "Ti", "Ti", "Ti", "Se", "Se", "Se", "Cd", "Te", "Se", "Cd", "Se", "Cd", "Te", "Te", "Te", "Cd", "Cd", "Te", "Cd", "Cd", "Se", "Cd", "Se", "Cd", "Se", "Cd", "Se", "Cd", "Cd", "Te", "Cd", "Te", "Cd", "Te", "Cd", "Te", "Se", "Cd", "Se", "Cd", "Se", "Cd", "Se", "Cd", "Cd", "Te", "Cd", "Te", "Cd", "Te", "Cd", "Te", "Se", "Cd", "Se", "Cd", "Se", "Cd", "Se", "Cd", "Cd", "Te", "Cd", "Te", "Cd", "Te", "Cd", "Te", "Se", "Cd", "Se", "Cd", "Se", "Cd", "Se", "Cd", "Cd", "Cd", "Te", "Cd", "Cd", "Te", "Te", "Te", "Cd", "Se", "Cd", "Se", "Se", "Se", "Cd", "Cd", "Cd", "Te", "Te", "Te", "Cd", "Cd", "Cd", "Se", "Te", "Se", "Ti", "Ti", "Ti", "Ti", "Ti", "Ti", "Ti", "Ti", "Ti", "Si", "Si", "Si", "Si", "Si", "Si", "Si", "Si", "Si", "Si", "Si", "Si", "Si", "Si", "Si", "Si", "Si", "Si", "Ti", "Ti", "Ti", "Ti", "Ti", "Ti", "Ti", "Ti", "Ti", "Si", "Si", "Si", "Si", "Si", "Si", "Si", "Si", "Si", "Si", "Si", "Si", "Si", "Si", "Si", "Si", "Si", "Si", "Ti", "Ti", "Ti", "Ti", "Ti", "Ti", "Ti", "Ti", "Ti", "Si", "Si", "Si", "Si", "Si", "Si", "Si", "Si", "Si", "Si", "Si", "Si", "Si", "Si", "Si", "Si", "Si", "Si", "Ti", "Ti", "Ti", "Ti", "Ti", "Ti", "Ti", "Ti", "Ti", "Si", "Si", "Si", "Si", "Si", "Si", "Si", "Si", "Si", "Si", "Si", "Si", "Si", "Si", "Si", "Si", "Si", "Si"], "cartesian_positions_angstrom": [[-9.117, 4.415, -16.496], [-8.131, 11.477, -16.46], [-8.618, 7.923, -16.462], [-5.14, 7.228, -16.468], [1.904, 5.829, -16.489], [-5.594, 3.688, -16.49], [-1.599, 6.541, -16.47], [-2.108, 3.094, -16.474], [1.356, 2.319, -16.425], [-7.092, 5.776, -15.859], [-10.124, 10.08, -15.87], [-3.182, 8.643, -15.847], [-6.589, 9.347, -15.808], [-10.647, 6.511, -15.848], [-0.089, 4.458, -15.772], [-3.657, 5.154, -15.728], [0.642, 7.884, -15.623], [-0.783, 0.99, -15.536], [-1.333, 8.26, -14.567], [-8.869, 6.088, -14.338], [-8.356, 9.755, -14.297], [1.712, 4.133, -14.209], [-1.859, 4.788, -14.243], [-4.895, 8.888, -14.132], [-5.438, 5.512, -14.12], [-12.351, 6.926, -14.196], [-10.324, 8.28, -13.908], [-6.955, 7.582, -13.797], [-2.28, 1.305, -13.315], [-6.321, 11.061, -13.653], [-7.385, 3.964, -13.706], [-3.312, 6.868, -13.666], [0.166, 6.207, -13.659], [-0.305, 2.799, -13.668], [-3.931, 3.369, -13.633], [3.693, 5.503, -13.598], [-1.482, 8.342, -12.24], [-8.867, 7.626, -12.033], [-3.844, 5.217, -11.567], [2.419, 3.344, -11.393], [-8.93, 4.429, -11.354], [0.141, 4.813, -11.349], [-2.05, 3.221, -11.238], [-8.897, 11.384, -11.237], [-6.916, 9.388, -11.244], [-2.217, 8.036, -9.09], [-11.174, 7.998, -9.061], [-2.31, 1.583, -8.999], [-8.979, 6.188, -8.984], [-4.309, 6.234, -8.954], [-6.671, 7.807, -8.929], [-0.131, 6.224, -8.928], [0.035, 0.067, -8.884], [-8.993, 4.733, -6.73], [-6.724, 9.596, -6.749], [-4.496, 4.73, -6.745], [-6.747, 3.23, -6.776], [-8.961, 11.089, -6.756], [2.297, 3.28, -6.757], [0.019, 4.712, -6.734], [-2.255, 3.282, -6.744], [-9.002, 6.213, -4.5], [-6.751, 7.905, -4.5], [-4.501, 6.213, -4.5], [-2.25, 7.905, -4.5], [-9.002, 12.537, -4.5], [-11.252, 7.905, -4.5], [0.0, 6.213, -4.5], [-2.25, 1.58, -4.5], [-9.002, 4.744, -2.25], [-6.751, 9.598, -2.25], [-4.501, 4.744, -2.25], [-6.751, 3.273, -2.25], [-9.002, 11.068, -2.25], [2.25, 3.273, -2.25], [0.0, 4.744, -2.25], [-2.25, 3.273, -2.25], [-9.002, 6.213, 0.0], [-6.751, 7.905, 0.0], [-4.501, 6.213, 0.0], [-2.25, 7.905, 0.0], [-9.002, 12.537, 0.0], [-11.252, 7.905, 0.0], [0.0, 6.213, 0.0], [-2.25, 1.58, 0.0], [-9.002, 4.744, 2.25], [-6.751, 9.598, 2.25], [-4.501, 4.744, 2.25], [-6.751, 3.273, 2.25], [-9.002, 11.068, 2.25], [2.25, 3.273, 2.25], [0.0, 4.744, 2.25], [-2.25, 3.273, 2.25], [-9.002, 6.213, 4.5], [-6.751, 7.905, 4.5], [-4.501, 6.213, 4.5], [-2.25, 7.905, 4.5], [-9.002, 12.537, 4.5], [-11.252, 7.905, 4.5], [0.0, 6.213, 4.5], [-2.25, 1.58, 4.5], [-8.982, 4.721, 6.717], [-6.764, 9.642, 6.71], [-4.455, 4.673, 6.692], [-6.73, 3.231, 6.79], [-9.029, 11.063, 6.741], [2.215, 3.276, 6.754], [-0.038, 4.733, 6.758], [-2.224, 3.174, 6.823], [-4.404, 6.224, 8.834], [-9.011, 6.26, 8.892], [-6.692, 7.837, 8.862], [-0.104, 6.176, 9.022], [-8.98, 12.479, 9.022], [-11.281, 7.89, 8.999], [-2.285, 1.457, 9.096], [-2.247, 7.995, 9.131], [-6.502, 9.56, 11.002], [-4.526, 4.855, 11.116], [-2.384, 3.278, 11.219], [-8.865, 10.809, 11.113], [-0.057, 4.57, 11.175], [-8.991, 4.934, 11.206], [2.292, 3.21, 11.292], [-6.773, 3.444, 11.431], [-4.448, 6.091, 13.507], [-2.131, 7.767, 13.53], [-11.836, 7.946, 13.649], [-6.259, 8.475, 13.66], [-0.407, 5.278, 13.741], [-9.734, 5.765, 13.703], [-8.34, 11.113, 13.732], [2.447, 5.324, 14.007], [-2.96, 2.86, 14.142], [-6.835, 4.801, 14.244], [-4.198, 8.228, 15.818], [2.272, 3.365, 15.884], [-11.654, 6.188, 16.013], [-4.741, 4.66, 16.075], [-7.65, 9.016, 16.022], [2.708, 6.898, 15.98], [-0.708, 7.552, 15.995], [-8.158, 5.455, 16.172], [-1.293, 3.978, 16.189], [-9.651, 7.637, 16.431], [-5.681, 10.415, 16.51], [0.727, 5.4, 16.455], [-2.741, 6.113, 16.474], [-9.186, 11.085, 16.469], [0.253, 1.956, 16.551], [-6.184, 6.891, 16.591], [-6.7, 3.25, 16.631], [-3.254, 2.586, 16.834], [-11.436, 7.92, 18.042], [2.526, 5.112, 18.043], [-7.473, 10.736, 18.095], [-0.96, 5.798, 18.102], [-3.972, 9.981, 18.132], [-7.983, 7.258, 18.139], [-4.442, 6.483, 18.121], [-1.426, 2.267, 18.248], [-5.001, 2.974, 18.305], [-9.953, 5.808, 18.782], [-6.47, 5.089, 18.791], [0.047, 0.181, 18.806], [-9.474, 9.334, 18.8], [0.56, 3.692, 18.826], [-5.949, 8.603, 18.776], [-2.97, 4.395, 18.836], [-2.478, 7.884, 18.814], [1.035, 7.184, 18.864], [2.802, 6.838, 20.787], [-1.204, 4.035, 20.784], [-4.722, 4.748, 20.774], [-8.218, 5.445, 20.758], [-11.707, 6.156, 20.759], [-0.711, 7.545, 20.798], [-4.221, 8.253, 20.77], [-7.717, 8.967, 20.761], [2.296, 3.337, 20.771], [-9.212, 11.074, 20.777], [0.302, 1.93, 20.784], [-3.206, 2.625, 20.819], [-6.722, 3.331, 20.796], [-5.718, 10.366, 20.769], [0.794, 5.444, 20.802], [-2.71, 6.137, 20.801], [-6.217, 6.852, 20.777], [-9.715, 7.565, 20.77], [2.545, 5.088, 22.79], [-1.456, 2.276, 22.786], [-4.966, 2.988, 22.779], [-3.965, 10.013, 22.768], [-7.458, 10.715, 22.762], [-0.964, 5.794, 22.788], [-4.466, 6.504, 22.774], [-7.96, 7.202, 22.757], [-11.456, 7.901, 22.78], [0.042, 0.172, 23.376], [0.541, 3.686, 23.378], [-2.963, 4.389, 23.383], [-6.46, 5.092, 23.375], [-9.961, 5.795, 23.368], [1.042, 7.199, 23.379], [-2.463, 7.905, 23.381], [-5.962, 8.607, 23.375], [-9.459, 9.308, 23.371], [2.79, 6.845, 24.952], [-1.212, 4.037, 24.955], [-4.712, 4.743, 24.958], [-8.211, 5.443, 24.943], [-11.71, 6.142, 24.945], [-0.71, 7.553, 24.953], [-4.21, 8.258, 24.954], [-7.71, 8.954, 24.948], [2.292, 3.332, 24.949], [0.288, 1.928, 25.55], [0.784, 5.446, 25.562], [-2.71, 6.151, 25.546], [-6.21, 6.851, 25.538], [-9.71, 7.543, 25.548], [-3.209, 2.629, 25.56], [-6.708, 3.336, 25.55], [-5.711, 10.363, 25.538], [-9.208, 11.06, 25.551], [-1.464, 2.286, 27.545], [-0.978, 5.804, 27.551], [-4.458, 6.509, 27.543], [-7.947, 7.189, 27.526], [-11.465, 7.896, 27.523], [-4.96, 2.99, 27.549], [-3.958, 10.016, 27.544], [-7.455, 10.7, 27.536], [2.538, 5.079, 27.527], [0.029, 0.172, 27.552], [0.531, 3.682, 27.55], [-2.968, 4.406, 27.549], [-6.458, 5.102, 27.552], [-9.96, 5.784, 27.552], [1.035, 7.198, 27.565], [-2.454, 7.902, 27.568], [-5.945, 8.599, 27.553], [-9.451, 9.291, 27.536]]}}], "notes_on_the_results": {"notes": ["in cells 1 and 3 the two interfaces together are rich in the semiconductor's anions, as the search could choose among a face's endings and add atoms; a real contact with fewer to draw on could have another barrier", "at electron barriers under 0.14 eV the Fermi level is inside r²SCAN's own conduction band, whose electrons may hold the barrier up", "the search could add or remove atoms at the chemical potentials given, as if from a reservoir, and the interface energy includes what that gained; had the two crystals been their only source, with pure elements left over or the alloy's proportions shifted, the same cells would give 1.55 J/m², or less if those elements reacted in turn"]}, "run_times": ["structure search with the learned potential PET-MAD, 4 runs (215 to 243 atoms): 1,042 to 1,874 s each on 16 vCPUs (AMD EPYC, Intel Xeon).", "r²SCAN relaxation in our DFT code, 3 runs (215 to 243 atoms): 281 to 1,024 s each on 60 vCPUs (AMD EPYC, Intel Xeon).", "r²SCAN single point in our DFT code (230 atoms): 953 s on 60 vCPUs (AMD EPYC).", "r²SCAN single point in our DFT code, 2 runs (215 to 243 atoms): 314 to 353 s each on 60 vCPUs (Intel Xeon)."]}